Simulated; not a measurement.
{"formula": "CrTiV2O10", "space_group": "P-4m2", "property": "electric field gradients and quadrupole couplings", "method": {"name": "r²SCAN+rVV10", "program": "dft", "known_error": "In our tests on 74 crystals, 83 quadrupole couplings of various elements lay typically 10% from the measured ones, and within 25% four times in five, though small ones can be far off."}, "notes": ["The gradients are for atoms at rest. Vzz is the tensor's principal value of largest size. A coupling is the size of eQVzz/h, for the isotope's tabulated quadrupole moment Q (Stone, IAEA, INDC(NDS)-0833, 2021). A site's number counts its element's sites in the structure's order.", "The remaining notes are on the crystal's structure and ground state.", "The gap in r²SCAN+rVV10 is typically 20 to 30% too narrow, by our tests."], "structure": {"cell": {"a": 6.54, "c": 4.124}, "sites": [["Cr", "1a", 0, 0, 0], ["Ti", "1b", 0.5, 0.5, 0], ["V", "2g", 0, 0.5, 0.1409], ["O", "2g", 0, 0.5, 0.7561], ["O", "4j", 0.2039, 0, 0.7701], ["O", "4k", 0.2672, 0.5, 0.243]], "relaxed_in": "r²SCAN+rVV10", "starting_structure": "a calculated one from the Materials Project"}, "values": {"sites": {"Cr": {"Vzz_1e21_V_per_m2": 3.48, "asymmetry": 0.0, "isotope": "53Cr", "quadrupole_coupling_size_MHz": 12.6, "highest_NQR_line_MHz": 6.3}, "Ti": {"Vzz_1e21_V_per_m2": 2.87, "asymmetry": 0.0, "isotope": "49Ti", "quadrupole_coupling_size_MHz": 17.2, "highest_NQR_line_MHz": 3.68}, "V": {"Vzz_1e21_V_per_m2": -9.94, "asymmetry": 0.64, "Vzz_axis": "at right angles to c", "isotope": "51V", "quadrupole_coupling_size_MHz": 12.5, "highest_NQR_line_MHz": 2.56}, "O1": {"Vzz_1e21_V_per_m2": 3.68, "asymmetry": 0.51, "isotope": "17O", "quadrupole_coupling_size_MHz": 2.28, "highest_NQR_line_MHz": 0.653}, "O2": {"Vzz_1e21_V_per_m2": 4.44, "asymmetry": 0.65, "isotope": "17O", "quadrupole_coupling_size_MHz": 2.75, "highest_NQR_line_MHz": 0.771}, "O3": {"Vzz_1e21_V_per_m2": -3.55, "asymmetry": 0.48, "isotope": "17O", "quadrupole_coupling_size_MHz": 2.2, "highest_NQR_line_MHz": 0.634}}}, "ground_state": {"method": "r²SCAN+rVV10", "program": "dft", "energy_above_hull_meV_per_atom": 88, "magnetic_order": "none"}, "notes_on_the_results": {"notes": ["By Löwdin's projections, V's d orbitals hold 3.20 electrons, and dxy + dx²−y² − (dxz + dyz)/2 − dz² is −0.01, with z along the axis of Vzz. These counts move charge from anions to cations, so they compare only between sites with like neighbours, and to about 0.03 electron. A positive imbalance makes Vzz more positive, but uneven p orbitals, which aren't counted, often outweigh it."]}, "run_times": {"this_property": ["r²SCAN+rVV10 single point with electric field gradients (14 atoms, 192 k-points): 20 s on 4 vCPUs (AMD EPYC).", "r²SCAN+rVV10 single point (14 atoms, 192 k-points): 23 s on 4 vCPUs (AMD EPYC).", "Together these used 2.9 vCPU-minutes."]}}